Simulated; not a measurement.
{"material": "amorphous SiO₂/largely crystalline HfO₂ with an oxide layer of 75% Dy and 25% Rb", "family": "dipole layers between amorphous silica and largely crystalline hafnia", "design": {"dopant": "Rb", "codopant": "Dy", "share": 75}, "added_cations_1e14_per_cm2": {"Dy": 5.44, "Rb": 1.81}, "method": "Learned potentials made this structure. NEP89 quenched the two films, and PET-MAD relaxed them, and then, with every mass set to 25 u, melted the middle of the stack at 5000 K, held it at 3200 K for 4.5 ps, cooled it to 1400 K in 9 ps and then to 100 K, and relaxed it. r²SCAN in our DFT code at 500 eV (PAW, Γ point, dipole correction) then relaxed it for up to 12 steps, towards 0.12 eV/Å. Atoms tagged 0 stayed where the potentials put them, and those tagged 2 moved as one body. The undoped stacks' and crystalline oxides' values were calculated beforehand in our DFT code, with the same PAW files. A threshold shift is the vacuum step of a blank, which is the same stack with a layer of HfO₂, less this stack's. The learned potential is poor for open 4f shells, so it melted Y in place of Dy, and only the DFT relaxation tells the two apart. There Dy is trivalent, with its 4f electrons held in the core, so their levels are left out of the gap.", "check_against_measurements": "This method missed its check: for six elements, differences between mean shifts were 0.32 V off, where 0.25 was allowed and predicting no change gives 0.44. That supports a large change's direction, and not its size. The other quantities are unchecked. Measured with Dy alone, in other stacks: about −0.25 V from a 1 nm cap, of which an unknown share reached the interface (Van Elshocht et al., Journal of Vacuum Science and Technology B 27, 209, 2009). No measured shift was compared for Rb.", "limits": "There is no silicon channel, gate metal or fixed charge, and the layer was put at the interface by hand. The potentials have no explicit long-range electrostatics. PET-MAD's energies favour large dipoles more than r²SCAN's do, so it probably exaggerates differences between layers. The slab's free faces can set its gap. The melt's height is fixed by an assumed volume for each oxide, which the added thickness mostly repeats.", "note": "This is one small glass. Its step scatters from glass to glass by 0.6 to 1.2 V, depending on the layer, so only the mean of many is a prediction. A state's shares are as our DFT code divides it among the atoms, and another division would give other shares.", "caution": "Some of these results are doubtful; see the notes after them.", "zero_of_the_shifts": "The blank only adds HfO₂ to HfO₂, which should shift nothing, yet its vacuum step lies 0.26 ± 0.05 V from that of the stack with no layer, for an unknown cause. So the zero of these shifts is unsure by about that much, and those from the blank were mostly more negative than the measured ones.", "threshold_shift_of_all_cells_V": {"mean": -0.789, "standard_error": 0.092, "cells": 127, "mean_from_the_stack_with_no_layer": -0.521}, "r2SCAN": {"vacuum_step_hafnia_less_silica_eV": -0.683, "slab_gap_eV": 4.003, "highest_filled_state_shares": {"Si": 0.0, "O": 0.95, "Hf": 0.03, "Dy": 0.01, "Rb": 0.0}, "lowest_empty_state_shares": {"Si": 0.0, "O": 0.41, "Hf": 0.58, "Dy": 0.0, "Rb": 0.0}, "threshold_shift_V": -0.735, "largest_force_left_eV_per_angstrom": 0.084, "dopants": {"Dy": {"effective_coordination_number": 5.04, "oxygen_bond_angstrom": 2.259, "share_of_its_oxygens_on_Si": 0.52, "share_of_its_oxygens_on_Hf": 0.56}, "Rb": {"effective_coordination_number": 6.76, "oxygen_bond_angstrom": 2.969, "share_of_its_oxygens_on_Si": 0.56, "share_of_its_oxygens_on_Hf": 0.62}}, "Si_O_Si_bridges": 41, "oxygens_on_one_Si": 14, "O_O_bonds": 0}, "structure_from_the_learned_potentials": {"cell_angstrom": [10.5, 10.5, 29.0], "elements": "Si O O Si Si Si Si O O Si Si O Si O O O O O O Si O O Si O O O O Si O Si O Si O O O O O O Si O O O Si O Si O Si Si O Si O Si Si O O Si O O O O O O O Si O Si O O O O O O O O O Hf Hf Hf O O O Hf O Hf O Hf O Hf Hf Hf O O O Hf O O Hf Hf O O Hf Hf O O O Hf O O Hf O O Hf O O O O O Hf Hf O O Hf O O Hf O O Hf Hf O O O O O O O O O O O Hf O O O O O Dy Rb O Dy Rb O O O Dy Dy O O Dy O O Dy", "tags": "000110000011010101110110011001011111011101001111100011011110010010101010121212222212222122112112112121211122111211212122112212222111211211211122111111111111111111", "positions_angstrom": [[0.76, 0.581, 5.776], [4.452, 4.374, 7.942], [8.65, 3.185, 6.665], [1.236, 4.062, 12.479], [9.891, 4.893, 10.334], [4.683, 7.5, 6.476], [5.706, 1.906, 5.869], [0.191, 9.733, 6.483], [2.17, 0.05, 5.124], [8.631, 1.666, 6.076], [7.186, 6.154, 10.749], [4.6, 8.346, 10.541], [9.533, 9.768, 7.625], [9.036, 3.746, 18.576], [4.379, 6.017, 5.863], [6.383, 3.558, 18.138], [1.183, 1.844, 6.701], [0.638, 0.035, 11.248], [0.426, 4.414, 13.866], [6.641, 0.698, 10.546], [5.341, 3.475, 5.604], [5.845, 10.437, 9.308], [5.418, 3.539, 11.211], [3.704, 10.429, 7.379], [3.813, 7.754, 7.831], [3.816, 1.732, 9.194], [0.315, 6.214, 10.188], [9.352, 4.511, 7.269], [2.787, 3.875, 5.965], [2.642, 6.596, 16.781], [4.206, 8.718, 5.485], [8.995, 0.798, 14.494], [10.018, 9.809, 9.173], [8.586, 5.362, 11.178], [10.095, 1.342, 13.527], [1.544, 9.285, 14.172], [7.197, 1.58, 5.326], [6.893, 7.101, 12.01], [3.596, 3.355, 8.995], [6.14, 4.924, 10.773], [8.646, 0.603, 7.318], [3.962, 3.809, 10.495], [1.56, 3.396, 6.913], [2.054, 3.38, 8.458], [3.489, 7.972, 9.382], [2.246, 2.873, 12.614], [1.668, 6.566, 10.975], [1.878, 9.505, 11.04], [2.396, 9.193, 9.525], [7.62, 7.162, 7.624], [9.89, 1.242, 5.083], [4.726, 0.668, 8.409], [4.654, 9.315, 11.869], [0.129, 3.823, 11.29], [8.622, 8.436, 7.621], [9.559, 10.128, 10.71], [7.272, 6.789, 9.219], [4.817, 8.64, 13.314], [5.369, 3.308, 12.79], [9.582, 4.357, 8.865], [0.354, 4.46, 6.634], [9.037, 9.05, 11.752], [4.675, 0.869, 5.149], [4.265, 4.461, 6.318], [8.261, 0.65, 10.531], [3.661, 10.243, 5.754], [2.86, 6.573, 9.886], [8.454, 5.859, 7.04], [1.566, 8.031, 11.656], [5.608, 1.663, 7.486], [6.212, 2.249, 10.568], [6.298, 7.531, 6.737], [3.785, 5.198, 19.758], [6.519, 1.545, 23.915], [7.707, 1.219, 18.605], [5.081, 1.544, 22.389], [5.642, 1.586, 18.415], [10.336, 5.039, 22.385], [6.193, 10.293, 22.102], [8.964, 5.038, 23.853], [3.667, 6.799, 21.91], [10.331, 1.544, 22.386], [10.14, 1.51, 20.276], [5.078, 8.545, 22.395], [3.665, 10.297, 21.907], [7.666, 10.292, 23.487], [8.925, 3.284, 21.902], [5.655, 8.332, 18.071], [7.669, 6.792, 23.487], [7.67, 3.289, 23.485], [10.16, 7.968, 17.08], [6.497, 1.304, 16.497], [3.708, 8.549, 23.867], [4.698, 4.677, 18.107], [7.439, 9.177, 18.708], [8.919, 6.794, 21.902], [3.582, 10.082, 19.876], [0.86, 9.014, 18.395], [1.267, 8.544, 23.914], [1.202, 3.23, 17.825], [2.416, 6.794, 23.492], [8.894, 10.41, 19.793], [6.202, 3.292, 22.094], [9.818, 10.345, 18.019], [7.171, 3.739, 15.177], [0.122, 3.302, 19.473], [0.952, 3.292, 22.094], [6.525, 5.04, 23.915], [7.937, 10.254, 16.935], [7.488, 0.67, 13.868], [3.189, 5.039, 16.685], [2.418, 3.292, 23.488], [1.945, 0.328, 19.007], [1.881, 9.552, 16.703], [0.945, 6.794, 22.101], [4.982, 8.58, 20.074], [0.943, 10.295, 22.101], [1.061, 4.147, 15.958], [2.414, 10.295, 23.491], [8.96, 8.544, 23.857], [6.513, 8.964, 16.298], [0.157, 8.173, 15.217], [3.709, 1.544, 23.863], [3.674, 3.29, 21.906], [8.031, 3.072, 16.939], [6.194, 6.795, 22.103], [1.272, 5.041, 23.914], [10.33, 8.544, 22.387], [5.085, 5.041, 22.39], [0.616, 5.134, 20.258], [9.138, 9.709, 15.054], [10.095, 8.784, 20.144], [8.916, 10.294, 21.9], [5.807, 6.348, 18.055], [4.906, 1.251, 20.239], [6.52, 8.543, 23.917], [4.063, 2.656, 17.749], [1.852, 6.775, 18.189], [1.267, 1.547, 23.916], [3.896, 7.606, 16.641], [2.263, 6.424, 20.191], [1.553, 6.532, 15.555], [3.713, 5.043, 23.859], [8.959, 1.539, 23.86], [1.994, 5.49, 12.124], [8.976, 1.507, 15.983], [3.538, 9.23, 15.147], [8.557, 6.462, 19.111], [1.556, 2.387, 15.389], [1.734, 1.048, 13.57], [4.446, 5.81, 13.506], [3.184, 10.152, 11.844], [3.796, 0.844, 14.916], [4.554, 10.277, 18.008], [7.664, 8.674, 13.31], [2.453, 1.303, 17.101], [9.151, 7.103, 14.264], [2.267, 8.43, 19.979], [5.787, 1.939, 14.474], [9.585, 4.354, 16.092], [5.965, 10.324, 11.789], [8.801, 4.957, 14.144]]}, "structure_after_r2SCAN": {"cell_angstrom": [10.5, 10.5, 29.0], "elements": "Si O O Si Si Si Si O O Si Si O Si O O O O O O Si O O Si O O O O Si O Si O Si O O O O O O Si O O O Si O Si O Si Si O Si O Si Si O O Si O O O O O O O Si O Si O O O O O O O O O Hf Hf Hf O O O Hf O Hf O Hf O Hf Hf Hf O O O Hf O O Hf Hf O O Hf Hf O O O Hf O O Hf O O Hf O O O O O Hf Hf O O Hf O O Hf O O Hf Hf O O O O O O O O O O O Hf O O O O O Dy Rb O Dy Rb O O O Dy Dy O O Dy O O Dy", "tags": "000110000011010101110110011001011111011101001111100011011110010010101010121212222212222122112112112121211122111211212122112212222111211211211122111111111111111111", "positions_angstrom": [[0.76, 0.581, 5.776], [4.452, 4.374, 7.942], [8.65, 3.185, 6.665], [1.2, 4.242, 12.464], [9.846, 4.943, 10.321], [4.683, 7.5, 6.476], [5.706, 1.906, 5.869], [0.191, 9.733, 6.483], [2.17, 0.05, 5.124], [8.631, 1.666, 6.076], [7.153, 6.189, 10.729], [4.538, 8.406, 10.477], [9.533, 9.768, 7.625], [8.953, 3.758, 18.431], [4.379, 6.017, 5.863], [6.243, 3.621, 18.044], [1.183, 1.844, 6.701], [0.6, 0.194, 11.167], [0.306, 4.564, 13.798], [6.62, 0.773, 10.516], [5.341, 3.475, 5.604], [5.866, 10.457, 9.285], [5.389, 3.62, 11.153], [3.704, 10.429, 7.379], [3.813, 7.754, 7.831], [3.814, 1.734, 9.19], [0.173, 6.327, 10.16], [9.352, 4.511, 7.269], [2.787, 3.875, 5.965], [2.492, 6.709, 16.521], [4.206, 8.718, 5.485], [8.854, 0.975, 14.291], [9.982, 9.821, 9.182], [8.521, 5.338, 11.174], [9.922, 1.541, 13.296], [1.394, 9.508, 13.912], [7.197, 1.58, 5.326], [6.858, 7.137, 11.98], [3.589, 3.357, 8.987], [6.075, 4.997, 10.657], [8.646, 0.603, 7.318], [3.91, 3.839, 10.48], [1.56, 3.396, 6.913], [2.054, 3.38, 8.458], [3.414, 8.033, 9.344], [2.272, 3.12, 12.68], [1.534, 6.707, 10.919], [1.817, 9.639, 10.938], [2.352, 9.285, 9.437], [7.62, 7.162, 7.624], [9.89, 1.242, 5.083], [4.726, 0.668, 8.409], [4.59, 9.401, 11.778], [0.172, 3.909, 11.231], [8.622, 8.436, 7.621], [9.506, 10.222, 10.704], [7.281, 6.827, 9.21], [4.738, 8.702, 13.207], [5.359, 3.45, 12.729], [9.582, 4.357, 8.865], [0.354, 4.46, 6.634], [8.97, 9.198, 11.784], [4.675, 0.869, 5.149], [4.265, 4.461, 6.318], [8.233, 0.755, 10.471], [3.661, 10.243, 5.754], [2.723, 6.662, 9.83], [8.454, 5.859, 7.04], [1.433, 8.188, 11.545], [5.608, 1.663, 7.486], [6.176, 2.32, 10.525], [6.298, 7.531, 6.737], [3.658, 5.255, 19.437], [6.29, 1.532, 23.638], [7.533, 1.283, 18.413], [4.852, 1.531, 22.112], [5.487, 1.65, 18.182], [10.108, 5.027, 22.108], [5.964, 10.28, 21.825], [8.735, 5.026, 23.576], [3.438, 6.787, 21.633], [10.102, 1.531, 22.109], [9.967, 1.483, 20.029], [4.85, 8.533, 22.118], [3.436, 10.284, 21.63], [7.437, 10.28, 23.21], [8.696, 3.271, 21.625], [5.502, 8.374, 17.724], [7.44, 6.779, 23.21], [7.441, 3.276, 23.208], [9.958, 8.033, 16.864], [6.378, 1.358, 16.311], [3.479, 8.536, 23.59], [4.583, 4.741, 17.799], [7.25, 9.237, 18.405], [8.69, 6.781, 21.625], [3.419, 10.078, 19.584], [0.649, 9.059, 18.177], [1.038, 8.532, 23.637], [1.148, 3.227, 17.669], [2.187, 6.781, 23.214], [8.677, 10.435, 19.542], [5.973, 3.28, 21.817], [9.639, 10.412, 17.787], [7.01, 3.887, 15.118], [0.042, 3.275, 19.292], [0.724, 3.279, 21.817], [6.296, 5.027, 23.638], [7.807, 10.328, 16.674], [7.33, 0.831, 13.736], [3.012, 5.139, 16.378], [2.189, 3.279, 23.211], [1.786, 0.345, 18.732], [1.623, 9.545, 16.424], [0.716, 6.781, 21.824], [4.788, 8.557, 19.713], [0.714, 10.282, 21.824], [0.934, 4.161, 15.839], [2.185, 10.282, 23.214], [8.731, 8.531, 23.58], [6.452, 9.0, 15.936], [0.056, 8.363, 15.039], [3.48, 1.532, 23.586], [3.446, 3.278, 21.629], [7.903, 3.156, 16.81], [5.965, 6.782, 21.826], [1.044, 5.028, 23.637], [10.101, 8.532, 22.11], [4.856, 5.028, 22.113], [0.493, 5.133, 20.005], [9.037, 9.884, 14.838], [9.877, 8.788, 19.878], [8.687, 10.282, 21.623], [5.703, 6.391, 17.646], [4.67, 1.268, 19.963], [6.291, 8.53, 23.64], [4.001, 2.736, 17.308], [1.659, 6.774, 17.91], [1.038, 1.534, 23.639], [3.75, 7.728, 16.461], [2.096, 6.437, 19.909], [1.504, 6.828, 15.241], [3.484, 5.03, 23.582], [8.73, 1.526, 23.583], [1.894, 5.69, 12.107], [8.852, 1.644, 15.797], [3.321, 9.298, 14.897], [8.428, 6.478, 18.795], [1.315, 2.396, 15.239], [1.572, 1.199, 13.367], [4.392, 5.897, 13.462], [3.143, 10.26, 11.729], [3.611, 0.912, 14.747], [4.374, 10.342, 17.702], [7.502, 8.768, 13.319], [2.36, 1.32, 16.848], [9.013, 7.241, 14.17], [2.072, 8.442, 19.713], [5.598, 2.037, 14.377], [9.469, 4.453, 15.993], [5.902, 10.402, 11.734], [8.66, 5.113, 14.077]]}, "notes_on_the_results": {"known_limit": "Where our DFT code holds a lanthanide's 4f shell in the core, it uses pslibrary's PAW files with an added f projector. That projector was set by agreement with VASP, so a repeat in VASP isn't wholly independent. "}, "run_times": ["melt and quench of 2 cells with the learned potential PET-MAD, 64 runs (162 atoms): 2,013 to 7,165 s each on 4 vCPUs (AMD EPYC, Intel Xeon).", "r²SCAN relaxation in our DFT code, 127 runs (162 atoms): 134 to 1,082 s each on 16 vCPUs (AMD EPYC, Intel Xeon).", "HSE06 single point in our DFT code, 4 runs (162 atoms): 441 to 840 s each on 16 vCPUs (AMD EPYC, Intel Xeon)."]}